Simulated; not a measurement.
{"formula": "Ag2AuSb", "space_group": "I4/mmm", "property": "optical response and colour of a metal", "method": {"name": "r²SCAN", "program": "dft", "known_error": "In our tests on 21 metals, its reflectance near 633 nm missed the measured one by 4 percentage points in the median, but by 19 to 28 in copper, TiN and AuAl₂, and in an earlier test by 38 in VN."}, "notes": ["The spectrum is that of independent particles, without local fields or spin–orbit coupling. The free electrons' damping isn't calculated, but taken as 0.1 eV. The transitions between bands are smeared by 0.1 eV, and their lifetimes, which would smooth peaks and dips, are left out.", "A reflectance is a flat surface's at normal incidence, and the colour is that of its mirror reflection in daylight. They and ε are means over polarisations. The film is free-standing and has that mean ε, and the sunlight is AM1.5G. The sphere is far smaller than the wavelength, and a value for a range is a mean over photon energy.", "r²SCAN puts the filled d bands of Ag and Au too high, so any transitions from them begin too low, in a true metal by some tenths of an eV.", "The lowest plasmon is taken as the first energy at which ε₁ rises through zero with an ε₂ under 2, or under 5 if that zero is sharp. The strongest peak of energy loss can lie far higher. Over 8 eV ε₁ often grazes zero, so the plasmon can be many eV wide, and another zero could have counted. Its energy hasn't been tested against measurement."], "structure": {"cell": {"a": 4.193, "c": 8.833}, "sites": [["Ag", "4d", 0, 0.5, 0.25], ["Au", "2a", 0, 0, 0], ["Sb", "2b", 0, 0, 0.5]], "relaxed_in": "r²SCAN", "starting_structure": "a calculated one from the Alexandria database"}, "values": {"unscreened_plasma_energy_of_free_electrons_eV": 7.16, "least_unscreened_plasma_energy_over_polarisations_eV": 6.64, "polarisation_of_plasmon_and_onset": "across c", "lowest_plasmon_eV": 10.58, "interband_onset_eV": null, "reflectance_percent": {"450 nm": 59, "550 nm": 69, "633 nm": 75, "650 nm": 75}, "permittivity_at_633_nm": {"ε1": -17, "ε2": 15}, "interband_ε2": {"0.5 eV": 70, "0.75 eV": 53, "1 eV": 36, "1.25 eV": 28, "1.5 eV": 22, "2 eV": 14, "3 eV": 9.2, "5 eV": 5.2}, "plasmonic_quality_−ε1/ε2_at_633_nm": 1.1, "colour_CIELAB": {"L*": 87, "a*": 1, "b*": 9, "C*": 9}, "sunlight_absorbed_by_an_opaque_piece_percent": 25, "daylight_through_a_10_nm_film_percent": 29, "width_of_hyperbolic_range_eV": 0.0, "absorption_of_a_small_sphere_in_water_um2_per_um3": {"400 to 700 nm": 19, "700 to 1350 nm": 2.9}, "mean_interband_ε2_from_800_to_2500_nm": 40}, "ground_state": {"method": "r²SCAN", "program": "dft", "energy_above_hull_meV_per_atom": 102, "magnetic_order": "none"}, "notes_on_the_results": {"notes": ["The free electrons' plasma energy is 7.16 eV (7.4 across c and 6.6 along c). The plasmon is given for light polarised across c, where the crystal conducts best. With the transitions between bands, the lowest plasmon lies at 10.58 eV, where that polarisation's ε₁ rises through zero and ε₂, with the free electrons' part, is 2.0.", "Up to 8 eV, the mean ε₂ of the transitions between bands has a local peak of 72 at 0.5 eV. For light polarised across c, the ε₂ of the transitions between bands is already over 1 at 0.3 eV, the lowest energy that is looked at, so no onset is given. A clear window, in which it stays under 1 just above the plasmon, is looked for only where the plasmon lies under 5 eV.", "At 633 nm, depending on the polarisation, it reflects 75% across c and 73% along c, a contrast of 3 points by the unrounded values.", "The absorption of a small sphere of it in water has no strong, clear peak between 0.5 and 5 eV, but rises to 96 μm² per μm³ by 5 eV. The sphere's plasmon needs ε₁ near −3.5 and a small ε₂.", "From 2.74 eV to 3.04 eV, ε₁ is negative for one polarisation and positive for another, and that is the widest of several such stretches. But to count as hyperbolic it has to be larger in size than ε₂ in both, and no such range is 0.05 eV wide. Within that stretch it comes nearest at 2.92 eV, where ε is −9.0 + 9.0i across c and 0.98 + 9.6i along c."]}, "run_times": {"this_property": ["r²SCAN single point with independent-particle optics (4 atoms, 864 k-points, 61 bands, k·p interpolation between the k-points): 36 s on 4 vCPUs (Intel Xeon)."]}}